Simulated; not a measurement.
{"formula": "Cu4CrTe4", "space_group": "I-42m", "property": "band gap", "method": {"name": "HSE06, without phonons or spin–orbit coupling", "program": "dft", "known_error": "In our tests HSE06 left no gap in two magnets that are measured to have one of about 1 eV or more."}, "notes": ["The calculation keeps the crystal's symmetry, so it could miss a gap that needs orbitals or charges to order, or atoms to pair.", "The remaining notes are on the crystal's structure and ground state.", "r²SCAN can give a metal moments that are too large, or that the real one lacks, and can choose the wrong order."], "values": {"band_gap_eV": 0.0}, "structure": {"cell": {"a": 5.91, "c": 12.052}, "sites": [["Cu", "4c", 0, 0.5, 0], ["Cu", "4e", 0, 0, 0.2324], ["Cr", "2a", 0, 0, 0], ["Te", "8i", 0.2372, 0.2372, 0.3738]], "relaxed_in": "r²SCAN", "starting_structure": "a calculated one from the Alexandria database"}, "ground_state": {"method": "r²SCAN", "program": "dft", "energy_above_hull_meV_per_atom": 85, "band_gap_eV": 0.0, "band_gap_with_spin_orbit_eV": 0.0, "magnetic_order": "ferromagnetic"}, "notes_on_the_results": {"notes": ["Neither spin has a gap at the Fermi level in HSE06."]}, "run_times": {"this_property": ["HSE06 single point with band energies, 2 runs (9 atoms, 75 k-points, bands at 11 k-points, spin-polarised): 87 s to 1.9 min each on 16 vCPUs.", "PBEsol+U single point, 2 runs (9 atoms, 16 k-points, spin-polarised): 12 to 13 s each on 4 vCPUs (Intel Xeon).", "PBEsol+U search for the lowest filling of the orbitals (9 atoms, 16 k-points, spin-polarised, light settings): 10 s on 4 vCPUs (Intel Xeon).", "Together these used 56 vCPU-minutes."]}}